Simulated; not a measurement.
{"formula": "NaRhO2", "space_group": "R-3m", "property": "point defect", "of": {"defect": "Cl on O's site"}, "method": {"name": "HSE06 supercell at one k-point, with the atoms held where r²SCAN left them after a search in PBEsol, and corrected for its size", "program": "VASP 6.6.1, with our DFT code for the band gap and the permittivities, and pydefect 0.10.1 for the correction"}, "notes": ["Charges from +1 to −1 were calculated, in a supercell of 80 atoms whose images lie 10.3 Å apart. There, at one mean-value k-point, away from Γ, VASP relaxed eleven defect structures with PBEsol, and then, with r²SCAN, the best at each charge that the defect held. A relaxation stops, often at its first step in the second functional, once it is predicted to gain under 4 meV more in the first or 8 meV in the second, and that gain is counted. One that runs out of steps may have up to 50 meV left. The size correction (after Kumagai and Oba) uses a static permittivity of 6.0 to 11.0 by axis.", "Each charge's spin was chosen at a k-point that splits degenerate levels, and in PBEsol unless another came close there, so a higher one may be the true one. Only the nearest neighbours are listed, so longer bonds may be left out.", "In such a compound of Rh, HSE06's gap may be too wide as well as too narrow, and the levels' depths err with it.", "The remaining notes are on the crystal's structure and ground state.", "In our tests on compounds of Rh, Ir, Pd, Pt or Au with oxygen or a halogen, the gap in r²SCAN was typically 30 to 50% narrower than HSE06's, which may itself be too wide."], "caution": "Some of these results are doubtful; see the notes after them.", "structure": {"cell": {"a": 3.116, "c": 15.318}, "sites": [["Na", "3a", 0, 0, 0], ["Rh", "3b", 0, 0, 0.5], ["O", "6c", 0, 0, 0.2337]], "relaxed_in": "r²SCAN", "starting_structure": "a measured one from the Crystallography Open Database"}, "values": {"host_band_gap_eV": 3.22, "stable_charges": null, "transition_levels": [{"charges": "+1/0", "above_valence_band_eV": 2.07, "below_conduction_band_eV": 1.15}, {"charges": "0/-1", "above_valence_band_eV": null, "below_conduction_band_eV": null}]}, "ground_state": {"method": "r²SCAN", "program": "our DFT code", "energy_above_hull_meV_per_atom": 0, "magnetic_order": "none"}, "notes_on_the_results": {"notes": ["VASP then ran HSE06 on three of the defect's structures and on the perfect cell, with the atoms held. Those are the states that were stable in r²SCAN or might become so, and the hybrid hasn't tested any other charge. The valence-band top is the perfect cell's highest level, moved by r²SCAN's step from its k-point to the true top, and the gap of 3.2 eV is HSE06's by our DFT code.", "The study in r²SCAN has these doubts. At a charge of −1, but for the move of the conduction-band bottom to HSE06's, electrons are bound hardly more deeply than in the perfect crystal, if at all, and may lie on the host. So that charge isn't counted. Whether a charge more negative than 0 is stable isn't known, since that turns on an energy that this method can't give. The hybrid ran only on its structures, so a level beside a charge of −1 isn't settled here either.", "As the Fermi level rises through the gap, the defect's charge seems to go from +1 to 0, then −1. (+1/0) lies 2.07 eV above the valence-band top and 1.15 eV below the conduction-band bottom. (0/−1) isn't settled, and came out 2.85 eV above the valence-band top and 0.37 eV below the conduction-band bottom.", "Counting from the valence-band top, the study from r²SCAN's energies, in the same gap, has (+1/0) at 2.11 eV; (0/−1) at 2.60 eV. Not all of that study's levels are settled.", "At a charge of +1, it has 3 Rh at 2.31 Å and 3 Na at 2.46 Å, where O had 3 Rh at 2.07 Å and 3 Na at 2.36 Å, and lies 0.3 Å off the site. At a charge of 0, with one unpaired electron and 79% of the atoms' spin on one Rh, it has 3 Rh at 2.31 to 2.47 Å and 3 Na at 2.37 to 2.45 Å, where O had 3 Rh at 2.07 Å and 3 Na at 2.36 Å, and lies 0.4 Å off the site. At a charge of −1, with two unpaired electrons and 81% of the atoms' spin on three Rh, it has 3 Rh at 2.37 to 2.40 Å and 3 Na at 2.39 Å, where O had 3 Rh at 2.07 Å and 3 Na at 2.36 Å, and lies 0.4 Å off the site."], "on_the_method": {"known_error": "Twenty donors' levels were 0.13 eV from measured ones on average, but the eight deeper than 0.1 eV were 0.3 off and the worst 1.2."}}, "run_times": {"this_property": ["Our DFT code, r²SCAN single point (4 atoms, 256 k-points): 4 s on 4 vCPUs (Intel Xeon).", "Our DFT code, HSE06 single point with band energies (4 atoms, 256 k-points, bands at 3 k-points): 19 s on 16 vCPUs (Intel Xeon).", "Our DFT code, r²SCAN single point with band energies (4 atoms, 500 k-points, bands at 4 k-points): 5 s on 4 vCPUs (Intel Xeon).", "Our DFT code, r²SCAN DFPT Γ-point phonons, permittivity and Born charges with their ground state (4 atoms, 432 k-points, further k-points of its own for the field's response): 22 s on 4 vCPUs (AMD EPYC).", "pydefect, finite-size charge corrections, 13 runs: 2 to 3 s each on 4 vCPUs (AMD EPYC), summing to 38 s.", "Its runs, timed or not, include those on the perfect crystal, and the semilocal search for the defect's structures."]}}